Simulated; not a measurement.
{"series": "Selective deposition: a layer of PhSH [benzenethiol] on each surface", "what_changes": "the surface", "about": "These values are gathered from the members' own records, and the series may have further members that aren't given here. A pair of members is compared in the methods that have both. The methods disagree on it if two put it in opposite orders, each by more than any stated margin, and it's otherwise too close to tell if one is within that margin. Signs are counted likewise. A percentage is null where the mean size is within the margin. Agreement between methods doesn't show that they're right.", "quantities": [{"quantity": "the energy of adding the first molecule, in eV", "methods_and_checks": [{"for": ["amorphous Al₂O₃ with 7.2 OH per nm²", "amorphous HfO₂ with 6.7 OH per nm²", "amorphous Si₃N₄ with 4.3 NH₂ and 4.3 NH per nm²"], "about": "Plane-wave PAW DFT on slabs in the DFT code, with no zero-point terms. Learned potentials proposed the packings, r²SCAN+rVV10 relaxed them, and any other method is a single point on those. Each energy is that of its own equation, and the full layer is by our own criterion. A lower packing may exist. This method's transition states missed our check against measurements: r²SCAN+rVV10 put 18 of 19, mostly of small molecules on silicon and metals, lower against the gas than experiments do, and was off by 0.38 eV on average (76% of their mean size, or 3.7 decades in a rate at 250 °C), and rev-vdW-DF2 by 0.30 eV (59%). A second check judged r²SCAN+rVV10's mean errors by pass marks that we fixed beforehand. Its measurements are mostly of small molecules, and its desorptions mostly of weakly bound ones, near 200 K. The 55 free-energy barriers to desorption from metals were 22% off, mostly too high, which passes, but is no better than guessing one value for all (rev-vdW-DF2 was 30% off, mostly too low, and misses). Without Au and Ag r²SCAN+rVV10's error is 32%, which would miss. The 31 on bare oxides and graphite were 18% off, which passes (rev-vdW-DF2 was 29% off, and misses). The 20 prefactors of desorption were 1.5 decades off, mostly too high, which only just passes, but is no better than guessing one value for all. The 16 free-energy barriers to a first reaction on metals were 26% off, mostly too low, which misses (rev-vdW-DF2 was 26% off, mostly too low, and misses). The 14 free-energy barriers to a layer's decomposition on metals were 51% off, mostly too high, which misses, and is no better than guessing one value for all (rev-vdW-DF2 was 50% off, and misses). The worst was four times too high, in a perfect layer that left its fragments no free site, and 3 more layers gave no value. The 10 chances that a precursor reacts at a collision were 4.2 decades off, too high in 8, which misses, and is no better than guessing one value for all (rev-vdW-DF2 was 4.0 decades off, too high in 8, and misses). About half of those references are our estimates from the dose that saturates a face, whereas the calculation is for its best site. The 12 chances that H₂ or CH₄ reacts at a collision with a metal were 1.6 decades off, too high in 12, which passes (rev-vdW-DF2 was 1.0 decades off, too high in 10, and passes). The 43 full layers' densities were 27% off, which misses. On metals the outcome was right for 42 of 43 molecules that react on heating, and 18 of 27 that leave whole, which misses. Another 5 of its slowest cases hadn't ended. No rate was checked for a precursor of Mo, Ru or Hf, on a native oxide, or for any precursor on a layer. These are calculated steps on ideal slabs, and no forecast of whether or where a film grows, even where the methods agree. A rule that we built on such steps called 22 of 50 published cases of selective deposition rightly (44%), where always saying “no selectivity” gets 25."}, {"for": ["bare Cu(111)", "bare Mo(110)", "bare Ru(0001)", "bare TiN(100)", "bare W(110)"], "about": "Plane-wave PAW DFT on slabs in the DFT code, with no zero-point terms. Learned potentials proposed the packings, r²SCAN+rVV10 relaxed them, and any other method is a single point on those. Each energy is that of its own equation, and the full layer is by our own criterion. A lower packing may exist. This method's transition states missed our check against measurements: r²SCAN+rVV10 put 18 of 19, mostly of small molecules on silicon and metals, lower against the gas than experiments do, and was off by 0.38 eV on average (76% of their mean size, or 3.7 decades in a rate at 250 °C), and rev-vdW-DF2 by 0.30 eV (59%). A second check judged r²SCAN+rVV10's mean errors by pass marks that we fixed beforehand. Its measurements are mostly of small molecules, and its desorptions mostly of weakly bound ones, near 200 K. The 55 free-energy barriers to desorption from metals were 22% off, mostly too high, which passes, but is no better than guessing one value for all (rev-vdW-DF2 was 30% off, mostly too low, and misses). Without Au and Ag r²SCAN+rVV10's error is 32%, which would miss. The 31 on bare oxides and graphite were 18% off, which passes (rev-vdW-DF2 was 29% off, and misses). The 20 prefactors of desorption were 1.5 decades off, mostly too high, which only just passes, but is no better than guessing one value for all. The 16 free-energy barriers to a first reaction on metals were 26% off, mostly too low, which misses (rev-vdW-DF2 was 26% off, mostly too low, and misses). The 14 free-energy barriers to a layer's decomposition on metals were 51% off, mostly too high, which misses, and is no better than guessing one value for all (rev-vdW-DF2 was 50% off, and misses). The worst was four times too high, in a perfect layer that left its fragments no free site, and 3 more layers gave no value. The 10 chances that a precursor reacts at a collision were 4.2 decades off, too high in 8, which misses, and is no better than guessing one value for all (rev-vdW-DF2 was 4.0 decades off, too high in 8, and misses). About half of those references are our estimates from the dose that saturates a face, whereas the calculation is for its best site. The 12 chances that H₂ or CH₄ reacts at a collision with a metal were 1.6 decades off, too high in 12, which passes (rev-vdW-DF2 was 1.0 decades off, too high in 10, and passes). The 43 full layers' densities were 27% off, which misses. On metals the outcome was right for 42 of 43 molecules that react on heating, and 18 of 27 that leave whole, which misses. Another 5 of its slowest cases hadn't ended. No rate was checked for a precursor of Mo, Ru or Hf, on a native oxide, or for any precursor on a layer. The agreement is also counted without RPBE, for lack of a dispersion term. These are calculated steps on ideal slabs, and no forecast of whether or where a film grows, even where the methods agree. A rule that we built on such steps called 22 of 50 published cases of selective deposition rightly (44%), where always saying “no selectivity” gets 25."}], "members": [{"member": "amorphous Al₂O₃ with 7.2 OH per nm²", "note": "PhSH + OH* → C₆H₅S* + H₂O, up to 2.7 per nm². Its own record lists a doubt.", "r²SCAN+rVV10": -0.19, "rev-vdW-DF2": -0.18, "optB88-vdW": -0.3, "HSE06-D3(BJ)": -0.48, "ωB97M-V": -0.27}, {"member": "amorphous HfO₂ with 6.7 OH per nm²", "note": "PhSH + OH* → C₆H₅S* + H₂O, up to 4.2 per nm². Its own record lists a doubt.", "r²SCAN+rVV10": -0.27, "rev-vdW-DF2": -0.2, "optB88-vdW": -0.3, "HSE06-D3(BJ)": -0.56, "ωB97M-V": -0.3}, {"member": "amorphous Si₃N₄ with 4.3 NH₂ and 4.3 NH per nm²", "note": "PhSH + NH₂* → C₆H₅S* + NH₃, up to 3.4 per nm². Its own record lists a doubt.", "r²SCAN+rVV10": -0.42, "rev-vdW-DF2": -0.42, "optB88-vdW": -0.53, "HSE06-D3(BJ)": -0.69, "ωB97M-V": -0.49}, {"member": "bare Cu(111)", "note": "PhSH → C₆H₅S* + ½ H₂ (scission of its S–H bond), up to 5.4 per nm².", "r²SCAN+rVV10": -1.88, "rev-vdW-DF2": -1.42, "optB88-vdW": -1.44, "RPBE": 0.14}, {"member": "bare Mo(110)", "note": "PhSH → C₆H₅S* + ½ H₂ (scission of its S–H bond), up to 2.0 per nm².", "r²SCAN+rVV10": -4.97, "rev-vdW-DF2": -4.62, "optB88-vdW": -4.33, "RPBE": -2.66}, {"member": "bare Ru(0001)", "note": "PhSH → C₆H₅S* + ½ H₂ (scission of its S–H bond), up to 1.9 per nm².", "r²SCAN+rVV10": -4.57, "rev-vdW-DF2": -4.14, "optB88-vdW": -3.81, "RPBE": -1.99}, {"member": "bare TiN(100)", "note": "PhSH → C₆H₅S* + ½ H₂ (scission of its S–H bond on the face's metal atoms), up to 2.8 per nm².", "r²SCAN+rVV10": -2.12, "rev-vdW-DF2": -1.83, "optB88-vdW": -2.0, "RPBE": -0.44}, {"member": "bare W(110)", "note": "PhSH → C₆H₅S* + ½ H₂ (scission of its S–H bond), up to 2.0 per nm².", "r²SCAN+rVV10": -4.84, "rev-vdW-DF2": -4.32, "optB88-vdW": -3.98, "RPBE": -2.42}], "agreement": {"margin": 0.03, "all methods but RPBE": {"on_each_member's_sign": {"agree": 8, "disagree": 0}, "on_each_pair's_order": {"agree": 27, "disagree": 0, "too_close_to_tell": 1}}, "all methods": {"on_each_member's_sign": {"agree": 7, "disagree": 1}, "on_each_pair's_order": {"agree": 27, "disagree": 0, "too_close_to_tell": 1}}, "rev-vdW-DF2 against r²SCAN+rVV10": {"on_each_member's_sign": {"agree": 8, "disagree": 0}, "on_each_pair's_order": {"agree": 27, "disagree": 0, "too_close_to_tell": 1}, "mean_difference": 0.266, "mean_absolute_difference_as_percent_of_the_mean_size": 11.1, "mean_absolute_difference_in_changes_between_members_as_percent_of_their_mean_size": 10.2}, "optB88-vdW against r²SCAN+rVV10": {"on_each_member's_sign": {"agree": 8, "disagree": 0}, "on_each_pair's_order": {"agree": 27, "disagree": 0, "too_close_to_tell": 1}, "mean_difference": 0.321, "mean_absolute_difference_as_percent_of_the_mean_size": 15.9, "mean_absolute_difference_in_changes_between_members_as_percent_of_their_mean_size": 19.5}, "HSE06-D3(BJ) against r²SCAN+rVV10": {"on_each_member's_sign": {"agree": 3, "disagree": 0}, "on_each_pair's_order": {"agree": 3, "disagree": 0}, "mean_difference": -0.283, "mean_absolute_difference_as_percent_of_the_mean_size": 96.6, "mean_absolute_difference_in_changes_between_members_as_percent_of_their_mean_size": 8.7}, "ωB97M-V against r²SCAN+rVV10": {"on_each_member's_sign": {"agree": 3, "disagree": 0}, "on_each_pair's_order": {"agree": 2, "disagree": 0, "too_close_to_tell": 1}, "mean_difference": -0.06, "mean_absolute_difference_as_percent_of_the_mean_size": 20.5, "mean_absolute_difference_in_changes_between_members_as_percent_of_their_mean_size": 21.7}, "RPBE against r²SCAN+rVV10": {"on_each_member's_sign": {"agree": 4, "disagree": 1}, "on_each_pair's_order": {"agree": 10, "disagree": 0}, "mean_difference": 2.2, "mean_absolute_difference_as_percent_of_the_mean_size": 59.9, "mean_absolute_difference_in_changes_between_members_as_percent_of_their_mean_size": 24.7}}}, {"quantity": "the mean energy of adding a molecule, up to the full layer, in eV", "methods_and_checks": [{"for": ["amorphous Al₂O₃ with 7.2 OH per nm²", "amorphous HfO₂ with 6.7 OH per nm²", "amorphous Si₃N₄ with 4.3 NH₂ and 4.3 NH per nm²"], "about": "Plane-wave PAW DFT on slabs in the DFT code, with no zero-point terms. Learned potentials proposed the packings, r²SCAN+rVV10 relaxed them, and any other method is a single point on those. Each energy is that of its own equation, and the full layer is by our own criterion. A lower packing may exist. This method's transition states missed our check against measurements: r²SCAN+rVV10 put 18 of 19, mostly of small molecules on silicon and metals, lower against the gas than experiments do, and was off by 0.38 eV on average (76% of their mean size, or 3.7 decades in a rate at 250 °C), and rev-vdW-DF2 by 0.30 eV (59%). A second check judged r²SCAN+rVV10's mean errors by pass marks that we fixed beforehand. Its measurements are mostly of small molecules, and its desorptions mostly of weakly bound ones, near 200 K. The 55 free-energy barriers to desorption from metals were 22% off, mostly too high, which passes, but is no better than guessing one value for all (rev-vdW-DF2 was 30% off, mostly too low, and misses). Without Au and Ag r²SCAN+rVV10's error is 32%, which would miss. The 31 on bare oxides and graphite were 18% off, which passes (rev-vdW-DF2 was 29% off, and misses). The 20 prefactors of desorption were 1.5 decades off, mostly too high, which only just passes, but is no better than guessing one value for all. The 16 free-energy barriers to a first reaction on metals were 26% off, mostly too low, which misses (rev-vdW-DF2 was 26% off, mostly too low, and misses). The 14 free-energy barriers to a layer's decomposition on metals were 51% off, mostly too high, which misses, and is no better than guessing one value for all (rev-vdW-DF2 was 50% off, and misses). The worst was four times too high, in a perfect layer that left its fragments no free site, and 3 more layers gave no value. The 10 chances that a precursor reacts at a collision were 4.2 decades off, too high in 8, which misses, and is no better than guessing one value for all (rev-vdW-DF2 was 4.0 decades off, too high in 8, and misses). About half of those references are our estimates from the dose that saturates a face, whereas the calculation is for its best site. The 12 chances that H₂ or CH₄ reacts at a collision with a metal were 1.6 decades off, too high in 12, which passes (rev-vdW-DF2 was 1.0 decades off, too high in 10, and passes). The 43 full layers' densities were 27% off, which misses. On metals the outcome was right for 42 of 43 molecules that react on heating, and 18 of 27 that leave whole, which misses. Another 5 of its slowest cases hadn't ended. No rate was checked for a precursor of Mo, Ru or Hf, on a native oxide, or for any precursor on a layer. These are calculated steps on ideal slabs, and no forecast of whether or where a film grows, even where the methods agree. A rule that we built on such steps called 22 of 50 published cases of selective deposition rightly (44%), where always saying “no selectivity” gets 25."}, {"for": ["bare Cu(111)", "bare Mo(110)", "bare Ru(0001)", "bare TiN(100)", "bare W(110)"], "about": "Plane-wave PAW DFT on slabs in the DFT code, with no zero-point terms. Learned potentials proposed the packings, r²SCAN+rVV10 relaxed them, and any other method is a single point on those. Each energy is that of its own equation, and the full layer is by our own criterion. A lower packing may exist. This method's transition states missed our check against measurements: r²SCAN+rVV10 put 18 of 19, mostly of small molecules on silicon and metals, lower against the gas than experiments do, and was off by 0.38 eV on average (76% of their mean size, or 3.7 decades in a rate at 250 °C), and rev-vdW-DF2 by 0.30 eV (59%). A second check judged r²SCAN+rVV10's mean errors by pass marks that we fixed beforehand. Its measurements are mostly of small molecules, and its desorptions mostly of weakly bound ones, near 200 K. The 55 free-energy barriers to desorption from metals were 22% off, mostly too high, which passes, but is no better than guessing one value for all (rev-vdW-DF2 was 30% off, mostly too low, and misses). Without Au and Ag r²SCAN+rVV10's error is 32%, which would miss. The 31 on bare oxides and graphite were 18% off, which passes (rev-vdW-DF2 was 29% off, and misses). The 20 prefactors of desorption were 1.5 decades off, mostly too high, which only just passes, but is no better than guessing one value for all. The 16 free-energy barriers to a first reaction on metals were 26% off, mostly too low, which misses (rev-vdW-DF2 was 26% off, mostly too low, and misses). The 14 free-energy barriers to a layer's decomposition on metals were 51% off, mostly too high, which misses, and is no better than guessing one value for all (rev-vdW-DF2 was 50% off, and misses). The worst was four times too high, in a perfect layer that left its fragments no free site, and 3 more layers gave no value. The 10 chances that a precursor reacts at a collision were 4.2 decades off, too high in 8, which misses, and is no better than guessing one value for all (rev-vdW-DF2 was 4.0 decades off, too high in 8, and misses). About half of those references are our estimates from the dose that saturates a face, whereas the calculation is for its best site. The 12 chances that H₂ or CH₄ reacts at a collision with a metal were 1.6 decades off, too high in 12, which passes (rev-vdW-DF2 was 1.0 decades off, too high in 10, and passes). The 43 full layers' densities were 27% off, which misses. On metals the outcome was right for 42 of 43 molecules that react on heating, and 18 of 27 that leave whole, which misses. Another 5 of its slowest cases hadn't ended. No rate was checked for a precursor of Mo, Ru or Hf, on a native oxide, or for any precursor on a layer. The agreement is also counted without RPBE, for lack of a dispersion term. These are calculated steps on ideal slabs, and no forecast of whether or where a film grows, even where the methods agree. A rule that we built on such steps called 22 of 50 published cases of selective deposition rightly (44%), where always saying “no selectivity” gets 25."}], "members": [{"member": "amorphous Al₂O₃ with 7.2 OH per nm²", "note": "PhSH + OH* → C₆H₅S* + H₂O, up to 2.7 per nm². Its own record lists a doubt.", "r²SCAN+rVV10": 0.03, "rev-vdW-DF2": 0.04, "optB88-vdW": -0.08, "HSE06-D3(BJ)": -0.26, "ωB97M-V": -0.08}, {"member": "amorphous HfO₂ with 6.7 OH per nm²", "note": "PhSH + OH* → C₆H₅S* + H₂O, up to 4.2 per nm². Its own record lists a doubt.", "r²SCAN+rVV10": 0.01, "rev-vdW-DF2": 0.04, "optB88-vdW": -0.1, "HSE06-D3(BJ)": -0.32, "ωB97M-V": -0.09}, {"member": "amorphous Si₃N₄ with 4.3 NH₂ and 4.3 NH per nm²", "note": "PhSH + NH₂* → C₆H₅S* + NH₃, up to 3.4 per nm². Its own record lists a doubt.", "r²SCAN+rVV10": -0.23, "rev-vdW-DF2": -0.24, "optB88-vdW": -0.38, "HSE06-D3(BJ)": -0.47, "ωB97M-V": -0.33}, {"member": "bare Cu(111)", "note": "PhSH → C₆H₅S* + ½ H₂ (scission of its S–H bond), up to 5.4 per nm².", "r²SCAN+rVV10": -1.5, "rev-vdW-DF2": -1.16, "optB88-vdW": -1.28, "RPBE": 0.44}, {"member": "bare Mo(110)", "note": "PhSH → C₆H₅S* + ½ H₂ (scission of its S–H bond), up to 2.0 per nm².", "r²SCAN+rVV10": -4.86, "rev-vdW-DF2": -4.51, "optB88-vdW": -4.24, "RPBE": -2.49}, {"member": "bare Ru(0001)", "note": "PhSH → C₆H₅S* + ½ H₂ (scission of its S–H bond), up to 1.9 per nm².", "r²SCAN+rVV10": -4.37, "rev-vdW-DF2": -3.95, "optB88-vdW": -3.63, "RPBE": -1.72}, {"member": "bare TiN(100)", "note": "PhSH → C₆H₅S* + ½ H₂ (scission of its S–H bond on the face's metal atoms), up to 2.8 per nm².", "r²SCAN+rVV10": -1.97, "rev-vdW-DF2": -1.7, "optB88-vdW": -1.93, "RPBE": -0.24}, {"member": "bare W(110)", "note": "PhSH → C₆H₅S* + ½ H₂ (scission of its S–H bond), up to 2.0 per nm².", "r²SCAN+rVV10": -4.8, "rev-vdW-DF2": -4.32, "optB88-vdW": -3.98, "RPBE": -2.3}], "agreement": {"margin": 0.03, "all methods but RPBE": {"on_each_member's_sign": {"agree": 6, "disagree": 2}, "on_each_pair's_order": {"agree": 27, "disagree": 0, "too_close_to_tell": 1}}, "all methods": {"on_each_member's_sign": {"agree": 5, "disagree": 3}, "on_each_pair's_order": {"agree": 27, "disagree": 0, "too_close_to_tell": 1}}, "rev-vdW-DF2 against r²SCAN+rVV10": {"on_each_member's_sign": {"agree": 6, "disagree": 0, "too_close_to_tell": 2}, "on_each_pair's_order": {"agree": 27, "disagree": 0, "too_close_to_tell": 1}, "mean_difference": 0.236, "mean_absolute_difference_as_percent_of_the_mean_size": 10.7, "mean_absolute_difference_in_changes_between_members_as_percent_of_their_mean_size": 9.1}, "optB88-vdW against r²SCAN+rVV10": {"on_each_member's_sign": {"agree": 6, "disagree": 0, "too_close_to_tell": 2}, "on_each_pair's_order": {"agree": 27, "disagree": 0, "too_close_to_tell": 1}, "mean_difference": 0.259, "mean_absolute_difference_as_percent_of_the_mean_size": 15.8, "mean_absolute_difference_in_changes_between_members_as_percent_of_their_mean_size": 18.8}, "HSE06-D3(BJ) against r²SCAN+rVV10": {"on_each_member's_sign": {"agree": 1, "disagree": 0, "too_close_to_tell": 2}, "on_each_pair's_order": {"agree": 2, "disagree": 0, "too_close_to_tell": 1}, "mean_difference": -0.287, "mean_absolute_difference_as_percent_of_the_mean_size": 318.5, "mean_absolute_difference_in_changes_between_members_as_percent_of_their_mean_size": 34.6}, "ωB97M-V against r²SCAN+rVV10": {"on_each_member's_sign": {"agree": 1, "disagree": 0, "too_close_to_tell": 2}, "on_each_pair's_order": {"agree": 2, "disagree": 0, "too_close_to_tell": 1}, "mean_difference": -0.103, "mean_absolute_difference_as_percent_of_the_mean_size": 114.8, "mean_absolute_difference_in_changes_between_members_as_percent_of_their_mean_size": 3.8}, "RPBE against r²SCAN+rVV10": {"on_each_member's_sign": {"agree": 4, "disagree": 1}, "on_each_pair's_order": {"agree": 10, "disagree": 0}, "mean_difference": 2.24, "mean_absolute_difference_as_percent_of_the_mean_size": 63.9, "mean_absolute_difference_in_changes_between_members_as_percent_of_their_mean_size": 25.1}}}]}